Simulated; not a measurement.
{"formula": "Sr2LaPaS6", "space_group": "R3", "property": "spin–orbit splittings at the band edges", "method": {"name": "r²SCAN with spin–orbit coupling", "program": "dft", "known_error": "In our tests on 11 semiconductors with no atom heavier than tellurium, r²SCAN's split-off energies were typically 5% under the measured ones (in Carrier and Wei, arXiv:cond-mat/0403409), while its gaps are usually too narrow, and its spin splittings have had only one test against measurement (Sakano et al., arXiv:1205.3005)."}, "notes": ["The bands, and so the gap, were made self-consistent with spin–orbit coupling, with no atom moved.", "Coordinates of k are in the reciprocal axes of the conventional cell.", "The remaining notes are on the crystal's structure and ground state.", "Few compounds of Pa have been made, so a missing competing phase is likelier than usual.", "The gap in r²SCAN+rVV10 is typically 20 to 30% too narrow, by our tests.", "With spin–orbit coupling a gap in r²SCAN+rVV10 is usually too narrow, so it needn't be nearer the real one than the gap without."], "values": {"r²SCAN_gap_without_the_coupling_eV": 2.36, "r²SCAN_gap_with_the_coupling_eV": 2.17, "valence_top_at": "near k = (0.57, −0.33, 1.09)", "conduction_bottom_at": "near k = (0.4, −0.01, 0.75)", "valence_spin_splitting_meV": 24, "conduction_spin_splitting_meV": 30, "conduction_spin_splitting_coefficient_α_eV_Å": 0.14}, "structure": {"cell": {"a": 7.289, "c": 18.59}, "sites": [["Sr", "3a", 0, 0, 0], ["Sr", "3a", 0, 0, 0.4941], ["La", "3a", 0, 0, 0.2138], ["Pa", "3a", 0, 0, 0.7076], ["S", "9b", 0.0585, 0.3358, 0.7805], ["S", "9b", 0.0663, 0.6957, 0.2843]], "relaxed_in": "r²SCAN+rVV10", "starting_structure": "a calculated one from the Alexandria database"}, "ground_state": {"method": "r²SCAN+rVV10", "program": "dft", "energy_above_hull_meV_per_atom": 65, "magnetic_order": "none"}, "notes_on_the_results": {"notes": ["Without the coupling, the conduction edge at the zone-boundary point k = (0.5, 0, 0.5) has three levels within 253 meV. With it, the second pair of levels there lies 255 meV higher than the first, and the third 366 meV higher. The closest fit to one threefold level has a split-off energy of 231 meV. That doesn't count as a value, since they may be unrelated f levels of La or Pa.", "Without the coupling, the valence edge isn't a threefold level that lies clear of the other bands, so it gets no split-off energy.", "Spins at the valence edge: the band's two branches lie 24 meV apart. The edge is a valley away from the k-points at which time reversal makes them meet, so it has no linear coefficient. Of such points the band comes nearest to the edge at the zone-boundary point k = (0.5, 0, 0.5), 31 meV lower, near which its branches part by 2αk, with α of 0.17 eV Å roughly along [3 2 1], 0.07 roughly along [3 1 −1], and next to nothing at right angles to both.", "Spins at the conduction edge: the band's two branches lie 30 meV apart. The edge lies 0.134 Å⁻¹ from the zone-boundary point k = (0.5, 0, 0.5), where time reversal makes them meet, and 9.3 meV lower than the band there. Near that point they part by 2αk, with a linear coefficient α of 0.14 eV Å along [3 1 −1], 0.07 roughly along [3 2 1], and next to nothing at right angles to both. The spins point towards the point or away from it, in a radial pattern, one way where k lies roughly along [0 1 0] and the other way where it lies across that. Their component along any one axis makes up at most 82% of their squared length, with each direction of k weighted by its splitting squared. The points that are equivalent to it, or nearly, have other axes, and over them all the share is 57%. Rashba's pattern makes up 2% of the spins' squared length, with the same weights."]}, "run_times": {"this_property": ["r²SCAN single point, 2 runs (10 atoms): 8 s (50 k-points) and 15 s (5×5×5 k-mesh) on 4 vCPUs (Intel Xeon).", "r²SCAN single point with band energies, 3 runs (10 atoms, 50 k-points): from 18 s (bands at 23 k-points) to 28 s (bands at 42 k-points) on 4 vCPUs (Intel Xeon), summing to 64 s.", "r²SCAN+SOC single point with band energies (10 atoms, 50 k-points, with a search for the band edges over many further k-points): 85 s on 16 vCPUs (Intel Xeon).", "Together these used 28 vCPU-minutes."]}}